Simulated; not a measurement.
{"formula": "MgVIr2", "space_group": "P4/mmm", "property": "magnetic ordering temperature, exchange couplings and magnons", "method": {"name": "r²SCAN linear response, with a classical Monte Carlo", "program": "The DFT code and UppASD 6.0.2"}, "notes": ["The spins are turned slightly, with all the electrons free to relax, and the energy is mapped on E = −Σ J e·e over pairs of unit vectors, so a positive J favours parallel spins.", "The model leaves out anisotropy, which can hold a collinear order against a small gain.", "The Curie–Weiss temperature is much rougher than an ordering temperature, and can have the wrong sign where couplings compete.", "A coupling's neighbours are the number of such pairs that an atom of its first site has, on average.", "The values leave out spin–orbit coupling.", "The remaining notes are on the crystal's structure and ground state.", "r²SCAN can give a metal moments that are too large, or that the real one lacks, and can choose the wrong order."], "caution": "Some of these results are doubtful; see the notes after them.", "values": {"curie_temperature_K": null, "mean_field_temperature_K": 277, "curie_weiss_temperature_K": 275, "model_keeps_the_order": false, "magnon_bandwidth_meV": null, "mean_spins_with_what_they_induce_μB": {"V": 0.68}, "chief_couplings": [{"pair": "V–V", "distance_Å": 2.89, "neighbours": 4, "J_meV": 18.8}, {"pair": "V–V", "distance_Å": 4.09, "neighbours": 4, "J_meV": 1.8}, {"pair": "V–V", "distance_Å": 5.78, "neighbours": 4, "J_meV": 3.1}, {"pair": "V–V", "distance_Å": 6.47, "neighbours": 8, "J_meV": -2.0}, {"pair": "V–V", "distance_Å": 6.89, "neighbours": 2, "J_meV": -1.4}, {"pair": "V–V", "distance_Å": 7.47, "neighbours": 8, "J_meV": 0.7}, {"pair": "V–V", "distance_Å": 8.18, "neighbours": 4, "J_meV": -1.7}]}, "structure": {"cell": {"a": 2.892, "c": 6.887}, "sites": [["Mg", "1a", 0, 0, 0], ["V", "1b", 0, 0, 0.5], ["Ir", "2h", 0.5, 0.5, 0.2702]], "relaxed_in": "r²SCAN", "starting_structure": "a calculated one from the Alexandria database"}, "ground_state": {"method": "r²SCAN", "program": "dft", "energy_above_hull_meV_per_atom": 8, "magnetic_order": "ferromagnetic", "kind_of_order_is_decided_in_this_method": false}, "notes_on_the_results": {"notes": ["In this calculation it is a metal.", "All of one atom's couplings add up to: V +71.2 meV. The model fades them out between 12 and 24 Å, and each sum is of the faded ones, though the chief couplings are given whole.", "Cooled in UppASD, the model ends in a spiral or canted state, 0.20 meV per spin below this order. That gain is 0.6% of the cooled state's energy. In that state the V–V pairs at 2.89 Å that are parallel in this order have a mean cosine of +0.96, and the V–V pairs at 6.47 Å that are parallel in this order have a mean cosine of +0.80.", "In a classical Monte Carlo (UppASD) the cooled state orders at 43 K, against 277 K in mean field. Since that state isn't the collinear order that was calculated, only the mean-field figure, which is nearly the same for both, is given as a value. In one direction its order has next to no stiffness, since its layers or chains are hardly coupled or since couplings cancel, and a lone layer or chain of such spins never quite orders. So the Monte Carlo's figure is only an estimate: the temperature at which the order spreads across the finite sample that was simulated, or across one of its layers. Whether and where the real crystal orders would depend on its anisotropy and on quantum fluctuations, which are left out.", "The response is on a k-mesh of 2,023 points, with a smearing of 0.1 eV.", "A metal's distant couplings converge slowly. In our test on 142 metals of up to 16 atoms, by the force theorem, a k-mesh 1.5 times as fine, with the couplings faded out by 36 Å, changed the mean-field temperature by a median 1%. It changed those stiffnesses and magnon speeds that we would give as values by a median 3%, and one in ten by over 14%, and it reversed the order's stability against small turns in 9 of the metals.", "The remaining notes are on the crystal's structure and ground state.", "Learned potentials relaxed some other structures of this formula and put them higher, and DFT didn't calculate them, so one may still be lower.", "The magnetic order is undecided, since the lowest states are too close to rank with confidence."]}, "run_times": {"this_property": ["r²SCAN single point (4 atoms, 256 k-points, spin-polarised, light settings): 6 s on 4 vCPUs (AMD EPYC).", "r²SCAN single point with exchange couplings (4 atoms, 2,023 k-points, spin-polarised): 7.2 min on 4 vCPUs (Intel Xeon).", "UppASD, classical Heisenberg Monte Carlo temperature scan with the model's ground state (1 spin and 505 couplings per cell, supercells of some thousands of spins): 34 min on 2 vCPUs (AMD EPYC).", "UppASD, classical Heisenberg Monte Carlo temperature scan with the model's ground state, repeated with runs 16 times as long (1 spin and 505 couplings per cell, supercells of some thousands of spins): 61 min on 16 vCPUs (AMD EPYC).", "Together these used 18 vCPU-hours."]}}